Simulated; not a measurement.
{"formula": "Sr2BiNbO6", "space_group": "P4mm", "property": "Bader charges", "method": {"name": "r²SCAN, with Bader's analysis of the density", "program": "our DFT code", "known_error": "In our tests on over 100 crystals, our DFT code's and VASP's mean charges of an element differed by 0.01 e in the median, and by about 0.3 e at most, in perchlorates, where our DFT code's match a calculation with all the electrons."}, "notes": ["Sites are numbered by element in the order of the structure's list, and are given only where an element's atoms differ by 0.05 e or more.", "A Bader charge is not an oxidation state: in a salt it's usually smaller, and in an alloy it also counts how the atoms share the space.", "Our own script averages the atoms' charges, and gives any maximum of the density on a bond between two like atoms of a non-metal or metalloid to those atoms.", "The values leave out spin–orbit coupling.", "The remaining notes are on the crystal's structure and ground state.", "With spin–orbit coupling a gap in r²SCAN is usually too narrow, so it needn't be nearer the real one than the gap without."], "structure": {"cell": {"a": 5.82, "c": 4.813}, "sites": [["Sr", "2c", 0.5, 0, 0], ["Bi", "1a", 0, 0, 0.4258], ["Nb", "1b", 0.5, 0.5, 0.4224], ["O", "1a", 0, 0, 0.8746], ["O", "1b", 0.5, 0.5, 0.8048], ["O", "4d", 0.2725, 0.2725, 0.3076]], "relaxed_in": "r²SCAN", "starting_structure": "a calculated one from the Alexandria database"}, "values": {"mean_charges_e": {"Sr": 1.65, "Bi": 1.92, "Nb": 2.75, "O": -1.33}, "charges_of_unlike_sites_e": {"O1": -1.38, "O2": -1.27, "O3": -1.33}, "mean_basin_volumes_Å3": {"Sr": 18.8, "Bi": 18.2, "Nb": 10.0, "O": 16.2}}, "ground_state": {"method": "r²SCAN", "program": "our DFT code", "energy_above_hull_meV_per_atom": 120, "magnetic_order": "none"}, "notes_on_the_results": {"notes": ["The remaining notes are on the crystal's structure and ground state.", "Another structure of this formula, one from the Materials Project in space group Pn-3, lies 42 meV per atom below the crystal.", "Without spin–orbit coupling, a wide gap in r²SCAN of an oxide of Bi is typically within about 10% of the measured edge of absorption."]}, "run_times": {"this_property": ["Our DFT code, r²SCAN single point with Bader charges (10 atoms, 250 k-points): 16 s on 4 vCPUs (AMD EPYC)."]}}